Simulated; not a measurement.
{"material": "amorphous SiO₂/largely crystalline HfO₂ with an oxide layer of 50% Sn and 50% W, at 10.9×10¹⁴ cations/cm²", "family": "thinner and thicker dipole layers between amorphous silica and largely crystalline hafnia", "design": {"dopant": "W", "codopant": "Sn", "share": 50, "cations": 12}, "added_cations_1e14_per_cm2": {"Sn": 5.44, "W": 5.44}, "method": "Learned potentials made this structure. NEP89 quenched the two films, and PET-MAD relaxed them, and then, with every mass set to 25 u, melted the middle of the stack at 5000 K, held it at 3200 K for 4.5 ps, cooled it to 1400 K in 9 ps and then to 100 K, and relaxed it. r²SCAN at 500 eV (PAW, Γ point, dipole correction) then relaxed it for up to 12 steps, towards 0.12 eV/Å. Atoms tagged 0 stayed where the potentials put them, and those tagged 2 moved as one body. The undoped stacks' and crystalline oxides' values were calculated beforehand in the DFT code, with the same PAW files. A threshold shift is the vacuum step of a blank, which is the same stack with a layer of HfO₂, less this stack's. The blank's layer has as many cations as this one. What HSE06 adds to the blank is taken from a blank with eight. No cell was tested for whether bonds still join the silica to the hafnia.", "check_against_measurements": "At this dose the method failed its check. With La, Al and Y, mean shifts from the blank were 0.37 V off, where predicting no shift gives 0.29, though the three came out in the measured order. From the stack with no layer, which wasn't the check's zero, they were 0.20 V off. The measured values were interpolated or scaled from other doses, and the other elements and quantities are unchecked at this one. No measured shift was compared for Sn. No measured shift was compared for W.", "limits": "There is no silicon channel, gate metal or fixed charge, and the layer was put at the interface by hand. The potentials have no explicit long-range electrostatics. PET-MAD's energies favour large dipoles more than r²SCAN's do, so it probably exaggerates differences between layers. The slab's free faces can set its gap. The melt's height is fixed by an assumed volume for each oxide, which the added thickness mostly repeats.", "note": "This is one small glass. Its step scatters from glass to glass by 0.6 to 1.2 V, depending on the layer, so only the mean of many is a prediction. A state's shares are as the DFT code divides it among the atoms, and another division would give other shares.", "zero_of_the_shifts": "The blank only adds HfO₂ to HfO₂, which should shift nothing, yet its vacuum step lies 0.41 ± 0.05 V from that of the stack with no layer, for an unknown cause. So the zero of these shifts is unsure by about that much, and those from the blank were mostly more negative than the measured ones.", "threshold_shift_of_all_cells_V": {"mean": -0.424, "standard_error": 0.084, "cells": 115, "mean_from_the_stack_with_no_layer": -0.031}, "r2SCAN": {"vacuum_step_hafnia_less_silica_eV": -0.346, "slab_gap_eV": 2.549, "highest_filled_state_shares": {"O": 0.94, "Si": 0.0, "Hf": 0.06, "Sn": 0.0, "W": 0.0}, "lowest_empty_state_shares": {"O": 0.46, "Si": 0.01, "Hf": 0.01, "Sn": 0.19, "W": 0.34}, "threshold_shift_V": -1.371, "largest_force_left_eV_per_angstrom": 0.06, "dopants": {"Sn": {"effective_coordination_number": 4.8, "oxygen_bond_angstrom": 2.008, "share_of_its_oxygens_on_Si": 0.29, "share_of_its_oxygens_on_Hf": 0.32}, "W": {"effective_coordination_number": 4.28, "oxygen_bond_angstrom": 1.832, "share_of_its_oxygens_on_Si": 0.03, "share_of_its_oxygens_on_Hf": 0.52}}, "Si_O_Si_bridges": 44, "oxygens_on_one_Si": 8, "O_O_bonds": 0}, "structure_from_the_learned_potentials": {"cell_angstrom": [10.5, 10.5, 32.0], "elements": "O O Si O O O O O O Si Si Si Si O O Si O Si O O O Si Si O O Si O O Si O O O O Si O Si Si O O Si O O O O O O O O Si O O O Si O O O O Si Si Si Si O Si Si O O O O O Si O O Hf O O Hf O Hf Hf O O O Hf Hf O O Hf O Hf O Hf O O O Hf O Hf O O O O O Hf O O O O O O O O O O O O O O O O Hf O O Hf Hf O O O Hf O O Hf Hf O O O Hf O O Hf Hf O Hf Hf Hf O O O Sn O O O O O O O O W W Sn O O O W Sn O O O O O W O O W O O O O O W Sn O Sn O O O Sn", "tags": "110010010100100011101110111010101001111001101001011001010110000100111010212121212121211122222212111112212222111211112111111211222211222212212122111111111111111111111111111111111111111111", "positions_angstrom": [[8.077, 9.27, 12.293], [4.478, 8.37, 10.034], [0.344, 5.976, 6.294], [9.718, 9.804, 5.483], [6.493, 2.43, 10.222], [4.152, 6.838, 7.981], [7.251, 0.693, 5.367], [8.938, 7.241, 11.058], [0.529, 8.757, 7.602], [6.544, 9.598, 12.81], [0.458, 9.596, 8.974], [3.5, 6.407, 6.554], [5.282, 5.065, 11.839], [6.832, 5.11, 6.844], [0.654, 3.058, 8.026], [5.507, 4.121, 6.713], [7.016, 10.408, 9.818], [9.313, 8.788, 11.355], [8.011, 5.492, 9.296], [6.113, 8.684, 7.987], [1.606, 2.475, 10.435], [5.071, 2.989, 9.685], [8.201, 5.841, 10.851], [4.323, 5.068, 6.097], [0.266, 9.03, 12.109], [1.76, 9.295, 11.469], [5.267, 4.126, 13.15], [5.189, 3.599, 8.221], [0.506, 2.119, 9.308], [5.562, 2.706, 5.841], [6.795, 5.627, 11.591], [8.28, 10.356, 7.57], [8.059, 1.331, 11.97], [6.818, 10.139, 8.254], [4.544, 0.043, 5.451], [2.87, 1.74, 11.145], [4.076, 3.166, 13.755], [5.591, 8.352, 12.448], [9.592, 9.428, 9.882], [5.759, 1.071, 6.004], [3.595, 9.379, 7.601], [4.268, 6.301, 11.869], [9.267, 4.885, 11.757], [9.48, 6.137, 7.224], [3.351, 2.482, 12.464], [8.721, 3.647, 7.575], [3.735, 7.748, 5.592], [1.649, 8.998, 9.879], [0.486, 8.895, 5.967], [9.616, 2.44, 10.061], [9.105, 3.517, 13.773], [1.92, 6.02, 6.772], [4.563, 8.34, 8.405], [0.496, 5.449, 13.86], [1.916, 9.595, 5.523], [4.699, 4.25, 10.586], [0.292, 7.362, 5.398], [4.316, 7.875, 11.587], [6.85, 1.046, 10.961], [8.717, 0.44, 6.099], [3.476, 9.358, 5.973], [0.119, 4.393, 5.816], [10.071, 3.192, 6.81], [9.5, 5.047, 13.45], [9.642, 1.796, 6.097], [0.574, 0.648, 8.598], [2.858, 8.34, 12.133], [2.352, 0.284, 11.588], [5.818, 0.342, 12.003], [8.234, 5.179, 7.711], [6.531, 9.932, 14.385], [5.866, 0.78, 7.6], [6.639, 5.875, 25.106], [8.451, 0.13, 21.155], [4.89, 6.988, 24.815], [8.707, 4.192, 19.052], [6.638, 4.502, 26.578], [5.193, 4.052, 22.594], [1.392, 3.211, 26.206], [0.096, 4.026, 18.619], [3.141, 4.502, 26.577], [4.871, 0.182, 17.195], [8.39, 8.461, 26.202], [3.168, 1.655, 21.292], [1.393, 9.716, 24.619], [6.714, 5.4, 22.995], [8.456, 4.324, 22.5], [5.008, 2.33, 21.579], [3.139, 5.875, 25.104], [3.139, 9.752, 26.578], [10.14, 0.628, 25.102], [10.14, 4.504, 26.579], [3.14, 2.061, 26.633], [6.64, 7.311, 26.631], [1.434, 9.432, 22.577], [1.391, 4.466, 24.622], [10.221, 6.897, 21.243], [6.762, 9.093, 18.939], [1.467, 0.187, 20.995], [3.62, 2.991, 19.38], [4.424, 7.96, 20.608], [8.388, 4.466, 24.623], [8.39, 3.211, 26.206], [2.78, 9.838, 19.0], [10.14, 2.063, 26.63], [3.139, 7.311, 26.629], [4.89, 1.74, 24.816], [10.14, 7.314, 26.63], [10.334, 0.416, 22.972], [8.013, 5.93, 18.399], [6.455, 8.244, 22.706], [8.388, 9.716, 24.618], [8.584, 2.558, 20.434], [10.167, 8.336, 22.674], [4.511, 5.384, 21.214], [3.135, 0.356, 22.956], [8.389, 6.99, 24.815], [5.939, 1.566, 19.245], [7.037, 2.909, 22.646], [6.835, 1.465, 21.202], [2.822, 5.793, 22.928], [10.102, 3.036, 22.591], [10.18, 1.427, 21.215], [6.64, 0.625, 25.106], [1.384, 5.45, 20.935], [3.091, 3.166, 22.702], [10.139, 9.754, 26.572], [1.391, 8.461, 26.202], [4.89, 9.713, 24.621], [1.391, 1.743, 24.815], [8.177, 9.176, 22.527], [1.35, 4.17, 22.543], [4.891, 4.464, 24.62], [6.641, 2.061, 26.632], [6.64, 9.752, 26.577], [4.89, 8.459, 26.204], [10.161, 5.648, 22.992], [8.39, 1.742, 24.814], [3.14, 0.625, 25.106], [4.891, 9.658, 18.878], [1.39, 6.991, 24.814], [4.864, 9.323, 22.482], [10.139, 5.876, 25.106], [4.891, 3.21, 26.204], [9.056, 5.211, 20.765], [0.155, 8.29, 14.89], [4.385, 7.9, 17.776], [8.146, 7.775, 18.942], [5.018, 6.077, 15.848], [7.104, 3.405, 17.791], [4.702, 2.021, 14.707], [1.451, 0.344, 15.363], [3.0, 4.075, 14.495], [10.428, 0.241, 19.153], [6.479, 4.05, 20.244], [3.644, 9.284, 14.783], [5.658, 3.354, 18.865], [9.453, 7.155, 15.561], [4.946, 0.175, 15.282], [0.379, 1.687, 13.049], [2.919, 6.194, 19.314], [4.914, 4.937, 18.158], [1.043, 9.367, 19.188], [1.558, 4.911, 15.5], [4.009, 1.783, 9.97], [1.409, 2.762, 20.794], [2.553, 4.749, 17.23], [8.565, 6.224, 14.174], [8.451, 8.025, 16.698], [0.241, 1.588, 14.891], [10.162, 7.907, 19.256], [6.572, 0.27, 22.904], [3.257, 6.68, 21.16], [1.05, 8.903, 17.41], [10.342, 5.947, 16.459], [9.227, 0.97, 15.348], [0.588, 3.124, 15.782], [3.122, 8.215, 22.652], [3.978, 6.254, 17.178], [1.98, 4.254, 19.185], [2.434, 6.849, 15.958], [9.46, 2.618, 11.995], [1.484, 8.12, 20.785], [8.368, 7.748, 20.989], [4.771, 0.003, 20.812], [1.989, 8.85, 15.671]]}, "structure_after_r2SCAN": {"cell_angstrom": [10.5, 10.5, 32.0], "elements": "O O Si O O O O O O Si Si Si Si O O Si O Si O O O Si Si O O Si O O Si O O O O Si O Si Si O O Si O O O O O O O O Si O O O Si O O O O Si Si Si Si O Si Si O O O O O Si O O Hf O O Hf O Hf Hf O O O Hf Hf O O Hf O Hf O Hf O O O Hf O Hf O O O O O Hf O O O O O O O O O O O O O O O O Hf O O Hf Hf O O O Hf O O Hf Hf O O O Hf O O Hf Hf O Hf Hf Hf O O O Sn O O O O O O O O W W Sn O O O W Sn O O O O O W O O W O O O O O W Sn O Sn O O O Sn", "tags": "110010010100100011101110111010101001111001101001011001010110000100111010212121212121211122222212111112212222111211112111111211222211222212212122111111111111111111111111111111111111111111", "positions_angstrom": [[8.09, 9.297, 12.257], [4.475, 8.36, 10.034], [0.344, 5.976, 6.294], [9.718, 9.804, 5.483], [6.505, 2.466, 10.226], [4.152, 6.838, 7.981], [7.251, 0.693, 5.367], [8.976, 7.254, 11.053], [0.529, 8.757, 7.602], [6.566, 9.62, 12.789], [0.458, 9.596, 8.974], [3.5, 6.407, 6.554], [5.322, 5.08, 11.82], [6.832, 5.11, 6.844], [0.654, 3.058, 8.026], [5.507, 4.121, 6.713], [7.016, 10.434, 9.813], [9.329, 8.805, 11.343], [8.037, 5.506, 9.288], [6.113, 8.684, 7.987], [1.641, 2.476, 10.418], [5.08, 3.012, 9.692], [8.237, 5.858, 10.842], [4.323, 5.068, 6.097], [0.276, 9.056, 12.092], [1.776, 9.295, 11.461], [5.38, 4.071, 13.073], [5.189, 3.599, 8.221], [0.522, 2.118, 9.313], [5.562, 2.706, 5.841], [6.823, 5.657, 11.558], [8.28, 10.356, 7.57], [8.05, 1.37, 11.982], [6.818, 10.139, 8.254], [4.544, 0.043, 5.451], [2.897, 1.738, 11.139], [4.153, 3.186, 13.709], [5.613, 8.376, 12.431], [9.589, 9.435, 9.864], [5.759, 1.071, 6.004], [3.595, 9.379, 7.601], [4.303, 6.308, 11.911], [9.305, 4.9, 11.734], [9.48, 6.137, 7.224], [3.391, 2.463, 12.46], [8.721, 3.647, 7.575], [3.735, 7.748, 5.592], [1.647, 8.988, 9.873], [0.486, 8.895, 5.967], [9.646, 2.432, 10.089], [9.179, 3.569, 13.773], [1.92, 6.02, 6.772], [4.563, 8.34, 8.405], [0.579, 5.496, 13.817], [1.916, 9.595, 5.523], [4.704, 4.295, 10.561], [0.292, 7.362, 5.398], [4.331, 7.878, 11.598], [6.854, 1.075, 10.956], [8.717, 0.44, 6.099], [3.476, 9.358, 5.973], [0.119, 4.393, 5.816], [10.071, 3.192, 6.81], [9.582, 5.09, 13.42], [9.642, 1.796, 6.097], [0.574, 0.648, 8.598], [2.866, 8.338, 12.134], [2.378, 0.279, 11.562], [5.824, 0.363, 11.99], [8.234, 5.179, 7.711], [6.616, 9.974, 14.354], [5.866, 0.78, 7.6], [6.937, 5.865, 25.02], [8.746, 0.122, 21.077], [5.188, 6.978, 24.729], [8.964, 4.203, 18.97], [6.936, 4.492, 26.492], [5.492, 4.066, 22.501], [1.69, 3.201, 26.12], [0.365, 4.038, 18.529], [3.439, 4.492, 26.491], [5.071, 0.209, 17.177], [8.688, 8.452, 26.116], [3.481, 1.652, 21.217], [1.691, 9.707, 24.534], [7.007, 5.398, 22.901], [8.744, 4.313, 22.42], [5.306, 2.4, 21.393], [3.437, 5.865, 25.018], [3.437, 9.742, 26.492], [10.438, 0.618, 25.016], [10.438, 4.495, 26.493], [3.438, 2.051, 26.547], [6.938, 7.301, 26.545], [1.724, 9.417, 22.498], [1.689, 4.456, 24.536], [10.503, 6.885, 21.182], [7.015, 9.086, 18.873], [1.756, 0.153, 20.89], [3.91, 3.044, 19.241], [4.714, 7.967, 20.518], [8.686, 4.456, 24.538], [8.688, 3.201, 26.12], [3.034, 9.765, 18.9], [10.438, 2.053, 26.544], [3.437, 7.301, 26.543], [5.188, 1.73, 24.73], [10.438, 7.304, 26.544], [10.642, 0.409, 22.875], [8.303, 5.955, 18.305], [6.743, 8.245, 22.629], [8.686, 9.706, 24.532], [8.875, 2.538, 20.32], [10.455, 8.327, 22.603], [4.797, 5.378, 21.09], [3.432, 0.36, 22.862], [8.687, 6.981, 24.729], [6.268, 1.618, 19.153], [7.318, 2.903, 22.55], [7.134, 1.469, 21.096], [3.102, 5.795, 22.815], [10.394, 3.028, 22.485], [10.468, 1.415, 21.12], [6.938, 0.616, 25.02], [1.653, 5.423, 20.848], [3.396, 3.16, 22.619], [10.437, 9.744, 26.486], [1.689, 8.451, 26.116], [5.188, 9.703, 24.535], [1.689, 1.733, 24.729], [8.467, 9.175, 22.459], [1.641, 4.15, 22.465], [5.189, 4.454, 24.534], [6.939, 2.051, 26.546], [6.938, 9.742, 26.491], [5.188, 8.449, 26.119], [10.456, 5.634, 22.906], [8.688, 1.732, 24.729], [3.438, 0.616, 25.02], [5.125, 9.592, 18.81], [1.688, 6.981, 24.728], [5.16, 9.33, 22.4], [10.437, 5.867, 25.02], [5.189, 3.2, 26.118], [9.346, 5.2, 20.683], [0.358, 8.285, 14.786], [4.662, 7.87, 17.637], [8.402, 7.777, 18.911], [5.216, 6.062, 15.649], [7.338, 3.466, 17.694], [4.73, 2.073, 14.722], [1.572, 0.353, 15.307], [3.12, 4.203, 14.351], [10.705, 0.261, 19.075], [6.826, 4.123, 20.147], [3.78, 9.361, 14.717], [5.936, 3.393, 18.818], [9.643, 7.181, 15.492], [5.062, 0.237, 15.274], [0.396, 1.67, 13.028], [3.173, 6.22, 19.245], [5.198, 5.003, 18.05], [1.292, 9.364, 19.129], [1.721, 4.988, 15.443], [4.036, 1.791, 9.965], [1.722, 2.744, 20.695], [2.793, 4.76, 17.135], [8.672, 6.281, 14.134], [8.679, 8.075, 16.629], [0.37, 1.612, 14.88], [10.414, 7.926, 19.205], [6.845, 0.27, 22.796], [3.546, 6.678, 21.065], [1.245, 8.904, 17.336], [10.535, 5.984, 16.412], [9.358, 1.08, 15.446], [0.808, 3.166, 15.687], [3.423, 8.211, 22.57], [4.249, 6.229, 17.033], [2.244, 4.27, 19.102], [2.646, 6.866, 15.849], [9.472, 2.627, 12.02], [1.761, 8.096, 20.714], [8.642, 7.73, 20.935], [5.028, 0.018, 20.703], [2.159, 8.849, 15.613]]}, "run_times": ["melt and quench of 2 cells with the learned potential PET-MAD, 64 runs (186 atoms): 2,515 to 9,291 s each on 4 vCPUs (AMD EPYC, Intel Xeon).", "r²SCAN relaxation, 127 runs (186 atoms): 167 to 864 s each on 16 vCPUs (AMD EPYC, Intel Xeon).", "HSE06 single point, 4 runs (186 atoms): 613 to 890 s each on 16 vCPUs (AMD EPYC)."]}